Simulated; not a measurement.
{"formula": "ScTaRh2", "space_group": "P4/mmm", "property": "electric field gradients and quadrupole couplings", "method": {"name": "r²SCAN", "program": "dft", "known_error": "In our tests on 74 crystals, 83 quadrupole couplings of various elements lay typically 10% from the measured ones, and within 25% four times in five, though small ones can be far off."}, "notes": ["The gradients are for atoms at rest. Vzz is the tensor's principal value of largest size. A coupling is the size of eQVzz/h, for the isotope's tabulated quadrupole moment Q (Stone, IAEA, INDC(NDS)-0833, 2021).", "Spin–orbit coupling is left out, which can move the gradients at and beside Ta. In our tests it moved some heavy elements' by next to nothing, and Bi's in Bi₂Se₃ by over half."], "caution": "Some of these results are doubtful; see the notes after them.", "structure": {"cell": {"a": 3.02, "c": 7.064}, "sites": [["Sc", "1a", 0, 0, 0], ["Ta", "1b", 0, 0, 0.5], ["Rh", "2h", 0.5, 0.5, 0.2534]], "relaxed_in": "r²SCAN", "starting_structure": "a calculated one from the Alexandria database"}, "values": {"sites": {"Sc": {"Vzz_1e21_V_per_m2": -1.26, "asymmetry": 0.0, "Vzz_axis": "along c", "isotope": "45Sc", "quadrupole_coupling_size_MHz": 6.68, "highest_NQR_line_MHz": 1.43}, "Ta": {"Vzz_1e21_V_per_m2": -1.15, "asymmetry": 0.0, "isotope": "181Ta", "quadrupole_coupling_size_MHz": 87.9, "highest_NQR_line_MHz": 18.8}, "Rh": {"Vzz_1e21_V_per_m2": 3.72, "asymmetry": 0.0}}}, "ground_state": {"method": "r²SCAN", "program": "dft", "energy_above_hull_meV_per_atom": 90, "magnetic_order": "none"}, "notes_on_the_results": {"notes": ["At Ta and Rh, a coarser mesh of k-points may change the gradient by up to a quarter, or by 0.04 × 10²¹ V/m² where it is small."]}, "run_times": {"this_property": ["r²SCAN single point with electric field gradients (4 atoms, 14,872 k-points): 13 s on 16 vCPUs (AMD EPYC).", "r²SCAN single point with electric field gradients (4 atoms, 5,776 k-points): 22 s on 4 vCPUs (AMD EPYC).", "Together these used 4.9 vCPU-minutes."]}}